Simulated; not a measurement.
{"series": "Wurtzites with 8 Ca on cation sites, in a cell of 48 formula units, stress-free", "what_changes": "the host", "about": "These values are gathered from the members' own records, and the series may have further members that aren't given here. A pair of members is compared in the methods that have both. The methods disagree on it if two put it in opposite orders, each by more than any stated margin, and it's otherwise too close to tell if one is within that margin. Signs are counted likewise. A percentage is null where the mean size is within the margin. Agreement between methods doesn't show that they're right.", "quantities": [{"quantity": "the rock salt phase's energy over the wurtzite phase's, in meV per formula unit", "methods_and_checks": ["DFT, from structures that the learned potential PET-MAD proposed. Each semilocal functional has its own relaxations, and any other method is a single point on those of r²SCAN+rVV10. Rock salt's cations are always quasi-random. The nearest checks against measurements follow, for r²SCAN+rVV10. The dopant's share past which rock salt is lower than wurtzite, against where it first appears in films: 33% off on 4 values (mark 25%). This missed our marks. It's 49% against 35 to 40% in AlScN, 37% against 58% in ZnMgO, and 19% against 30% in AlCrN."], "members": [{"member": "ZnO", "r²SCAN+rVV10": 79.8, "r²SCAN": 132.3, "PBEsol": 143.2, "LDA": 125.2, "HSE06": 189.9}, {"member": "Zn0.67Mg0.33O", "r²SCAN+rVV10": -42.5, "r²SCAN": 4.6, "PBEsol": 6.5, "LDA": -23.4, "HSE06": 54.7}, {"member": "ZnS", "note": "No value, as the rock salt phase distorted past our own limit of 0.40 Å rms."}], "agreement": {"margin": 2.0, "all methods": {"on_each_member's_sign": {"agree": 1, "disagree": 1}, "on_each_pair's_order": {"agree": 1, "disagree": 0}}, "r²SCAN against r²SCAN+rVV10": {"on_each_member's_sign": {"agree": 1, "disagree": 1}, "on_each_pair's_order": {"agree": 1, "disagree": 0}, "mean_difference": 49.8, "mean_absolute_difference_as_percent_of_the_mean_size": 81.4, "mean_absolute_difference_in_changes_between_members_as_percent_of_their_mean_size": 4.4}, "PBEsol against r²SCAN+rVV10": {"on_each_member's_sign": {"agree": 1, "disagree": 1}, "on_each_pair's_order": {"agree": 1, "disagree": 0}, "mean_difference": 56.2, "mean_absolute_difference_as_percent_of_the_mean_size": 91.9, "mean_absolute_difference_in_changes_between_members_as_percent_of_their_mean_size": 11.8}, "LDA against r²SCAN+rVV10": {"on_each_member's_sign": {"agree": 2, "disagree": 0}, "on_each_pair's_order": {"agree": 1, "disagree": 0}, "mean_difference": 32.2, "mean_absolute_difference_as_percent_of_the_mean_size": 52.7, "mean_absolute_difference_in_changes_between_members_as_percent_of_their_mean_size": 21.5}, "HSE06 against r²SCAN+rVV10": {"on_each_member's_sign": {"agree": 1, "disagree": 1}, "on_each_pair's_order": {"agree": 1, "disagree": 0}, "mean_difference": 104.0, "mean_absolute_difference_as_percent_of_the_mean_size": 169.5, "mean_absolute_difference_in_changes_between_members_as_percent_of_their_mean_size": 10.5}}}, {"quantity": "the wurtzite phase's gap, in eV", "methods_and_checks": ["DFT, from structures that the learned potential PET-MAD proposed. Each semilocal functional has its own relaxations, and any other method is a single point on those of r²SCAN+rVV10. The gap counts a defect's level. The nearest checks against measurements follow. The HSE06 gap, against AlScN, AlBN, AlYN and ZnMgO films: 12% off on 13 values (mark 10%); the changes are 39% off; 7 of 8 go the right way. This missed our marks."], "members": [{"member": "ZnO", "r²SCAN+rVV10": 1.69, "r²SCAN": 1.73, "PBEsol": 1.22, "LDA": 1.31, "HSE06": 2.99}, {"member": "Zn0.67Mg0.33O", "r²SCAN+rVV10": 2.44, "r²SCAN": 2.47, "PBEsol": 1.9, "LDA": 2.02, "HSE06": 3.67}, {"member": "ZnS", "r²SCAN+rVV10": 2.76, "r²SCAN": 2.78, "PBEsol": 2.2, "LDA": 2.21, "HSE06": 3.46}], "agreement": {"margin": 0.03, "all methods": {"on_each_member's_sign": {"agree": 3, "disagree": 0}, "on_each_pair's_order": {"agree": 2, "disagree": 1}}, "r²SCAN against r²SCAN+rVV10": {"on_each_member's_sign": {"agree": 3, "disagree": 0}, "on_each_pair's_order": {"agree": 3, "disagree": 0}, "mean_difference": 0.03, "mean_absolute_difference_as_percent_of_the_mean_size": 1.3, "mean_absolute_difference_in_changes_between_members_as_percent_of_their_mean_size": 1.9}, "PBEsol against r²SCAN+rVV10": {"on_each_member's_sign": {"agree": 3, "disagree": 0}, "on_each_pair's_order": {"agree": 3, "disagree": 0}, "mean_difference": -0.523, "mean_absolute_difference_as_percent_of_the_mean_size": 22.8, "mean_absolute_difference_in_changes_between_members_as_percent_of_their_mean_size": 8.4}, "LDA against r²SCAN+rVV10": {"on_each_member's_sign": {"agree": 3, "disagree": 0}, "on_each_pair's_order": {"agree": 3, "disagree": 0}, "mean_difference": -0.45, "mean_absolute_difference_as_percent_of_the_mean_size": 19.6, "mean_absolute_difference_in_changes_between_members_as_percent_of_their_mean_size": 15.9}, "HSE06 against r²SCAN+rVV10": {"on_each_member's_sign": {"agree": 3, "disagree": 0}, "on_each_pair's_order": {"agree": 2, "disagree": 1}, "mean_difference": 1.08, "mean_absolute_difference_as_percent_of_the_mean_size": 46.9, "mean_absolute_difference_in_changes_between_members_as_percent_of_their_mean_size": 56.1}}}, {"quantity": "the barrier to uniform reversal by the layered hexagonal structure, in meV per formula unit", "methods_and_checks": ["DFT, from structures that the learned potential PET-MAD proposed. Each semilocal functional has its own relaxations, and any other method is a single point on those of r²SCAN+rVV10. A barrier is its top over the starting state, so it leaves out the larger climb from any lower structure on the way. Barriers have no measured values. The nearest checks against measurements follow, for r²SCAN+rVV10. The steepest slope of a uniform reversal's energy against its polarisation, in stress-free cells, against alloy films' coercive fields: 4.0 times as large on 9 values (mark 50%). This missed our marks. In clamped AlScN it's 6 times. Films switch by nuclei and moving walls. That slope's relative changes, against those of coercive fields: the changes are 39% off; 12 of 14 go the right way. This met our marks."], "members": [{"member": "ZnO", "r²SCAN+rVV10": 81.7, "r²SCAN": 92.2, "PBEsol": 91.8, "LDA": 90.2, "HSE06": 103.9}, {"member": "Zn0.67Mg0.33O", "note": "Its own record lists a doubt. The free path reaches the same state as the route by the layered hexagonal structure over a lower top whose rows are also in step, so that band's barrier may be only an upper bound. The rest of the free path needn't be uniform, though.", "r²SCAN": 31.6, "PBEsol": 29.5, "LDA": 23.9, "HSE06": 40.0}, {"member": "ZnS", "r²SCAN+rVV10": 238.6, "r²SCAN": 241.5, "PBEsol": 230.0, "LDA": 239.0, "HSE06": 235.6}]}, {"quantity": "the barrier on the lowest free path found, in meV per formula unit", "methods_and_checks": ["DFT, from structures that the learned potential PET-MAD proposed. Each semilocal functional has its own relaxations, and any other method is a single point on those of r²SCAN+rVV10. A barrier is its top over the starting state, so it leaves out the larger climb from any lower structure on the way. On a free path the rows of atoms needn't reverse in step, so its barrier depends on the cell's size. The main method is r²SCAN+rVV10. The other methods have only the saddle that is highest in the main one. Barriers have no measured values. The nearest checks against measurements follow, for r²SCAN+rVV10. The steepest slope of a uniform reversal's energy against its polarisation, in stress-free cells, against alloy films' coercive fields: 4.0 times as large on 9 values (mark 50%). This missed our marks. In clamped AlScN it's 6 times. Films switch by nuclei and moving walls. That slope's relative changes, against those of coercive fields: the changes are 39% off; 12 of 14 go the right way. This met our marks."], "members": [{"member": "ZnO", "r²SCAN+rVV10": 47.5, "r²SCAN": 45.4, "PBEsol": 44.9, "LDA": 49.3, "HSE06": 43.7}, {"member": "Zn0.67Mg0.33O", "note": "Its rows are in step at its top.", "r²SCAN+rVV10": 19.1, "r²SCAN": 26.9, "PBEsol": 25.3, "LDA": 19.0, "HSE06": 36.0}, {"member": "ZnS", "note": "Its own record lists a doubt. In r²SCAN no saddle was found near the free path's top, so it has no value there.", "r²SCAN+rVV10": 61.2, "PBEsol": 57.7, "LDA": 62.2, "HSE06": 56.5}], "agreement": {"margin": 2.0, "all methods": {"on_each_member's_sign": {"agree": 3, "disagree": 0}, "on_each_pair's_order": {"agree": 3, "disagree": 0}}, "PBEsol against r²SCAN+rVV10": {"on_each_member's_sign": {"agree": 3, "disagree": 0}, "on_each_pair's_order": {"agree": 3, "disagree": 0}, "mean_difference": 0.0333, "mean_absolute_difference_as_percent_of_the_mean_size": 9.6, "mean_absolute_difference_in_changes_between_members_as_percent_of_their_mean_size": 23.0}, "LDA against r²SCAN+rVV10": {"on_each_member's_sign": {"agree": 3, "disagree": 0}, "on_each_pair's_order": {"agree": 3, "disagree": 0}, "mean_difference": 0.9, "mean_absolute_difference_as_percent_of_the_mean_size": 2.3, "mean_absolute_difference_in_changes_between_members_as_percent_of_their_mean_size": 4.5}, "HSE06 against r²SCAN+rVV10": {"on_each_member's_sign": {"agree": 3, "disagree": 0}, "on_each_pair's_order": {"agree": 3, "disagree": 0}, "mean_difference": 2.8, "mean_absolute_difference_as_percent_of_the_mean_size": 19.9, "mean_absolute_difference_in_changes_between_members_as_percent_of_their_mean_size": 51.3}, "r²SCAN against r²SCAN+rVV10": {"on_each_member's_sign": {"agree": 2, "disagree": 0}, "on_each_pair's_order": {"agree": 1, "disagree": 0}, "mean_difference": 2.85, "mean_absolute_difference_as_percent_of_the_mean_size": 14.9, "mean_absolute_difference_in_changes_between_members_as_percent_of_their_mean_size": 34.9}}}, {"quantity": "the polarisation that reverses by the layered hexagonal structure, in μC/cm²", "methods_and_checks": ["DFT, from structures that the learned potential PET-MAD proposed. Each semilocal functional has its own relaxations, and any other method is a single point on those of r²SCAN+rVV10. The nearest checks against measurements follow, for r²SCAN+rVV10. The polarisation, against the remanent one of AlScN, AlBN, AlYN, AlGdN, GaScN and ZnMgO films: 7% off on 15 values (mark 10%); the changes are 37% off; 6 of 6 go the right way. This met our marks."], "members": [{"member": "ZnO", "r²SCAN+rVV10": 75.7, "r²SCAN": 75.6, "PBEsol": 77.2, "LDA": 78.9}, {"member": "Zn0.67Mg0.33O", "r²SCAN+rVV10": 70.5, "r²SCAN": 71.1, "PBEsol": 71.8, "LDA": 72.6}, {"member": "ZnS", "r²SCAN+rVV10": 56.7, "r²SCAN": 56.9, "PBEsol": 57.6, "LDA": 58.3}], "agreement": {"margin": 0.3, "all methods": {"on_each_member's_sign": {"agree": 3, "disagree": 0}, "on_each_pair's_order": {"agree": 3, "disagree": 0}}, "r²SCAN against r²SCAN+rVV10": {"on_each_member's_sign": {"agree": 3, "disagree": 0}, "on_each_pair's_order": {"agree": 3, "disagree": 0}, "mean_difference": 0.233, "mean_absolute_difference_as_percent_of_the_mean_size": 0.4, "mean_absolute_difference_in_changes_between_members_as_percent_of_their_mean_size": 3.7}, "PBEsol against r²SCAN+rVV10": {"on_each_member's_sign": {"agree": 3, "disagree": 0}, "on_each_pair's_order": {"agree": 3, "disagree": 0}, "mean_difference": 1.23, "mean_absolute_difference_as_percent_of_the_mean_size": 1.8, "mean_absolute_difference_in_changes_between_members_as_percent_of_their_mean_size": 3.2}, "LDA against r²SCAN+rVV10": {"on_each_member's_sign": {"agree": 3, "disagree": 0}, "on_each_pair's_order": {"agree": 3, "disagree": 0}, "mean_difference": 2.3, "mean_absolute_difference_as_percent_of_the_mean_size": 3.4, "mean_absolute_difference_in_changes_between_members_as_percent_of_their_mean_size": 8.4}}}]}